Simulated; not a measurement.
{"material": "amorphous SiO₂/largely crystalline HfO₂ with an oxide layer of 50% La and 50% Pm", "family": "dipole layers between amorphous silica and largely crystalline hafnia", "design": {"dopant": "La", "codopant": "Pm", "share": 50}, "added_cations_1e14_per_cm2": {"La": 3.63, "Pm": 3.63}, "method": "Learned potentials made this structure. NEP89 quenched the two films, and PET-MAD relaxed them, and then, with every mass set to 25 u, melted the middle of the stack at 5000 K, held it at 3200 K for 4.5 ps, cooled it to 1400 K in 9 ps and then to 100 K, and relaxed it. r²SCAN in our DFT code at 500 eV (PAW, Γ point, dipole correction) then relaxed it for up to 12 steps, towards 0.12 eV/Å. Atoms tagged 0 stayed where the potentials put them, and those tagged 2 moved as one body. The undoped stacks' and crystalline oxides' values were calculated beforehand in our DFT code, with the same PAW files. A threshold shift is the vacuum step of a blank, which is the same stack with a layer of HfO₂, less this stack's. The learned potential is poor for open 4f shells, so it melted La in place of Pm, and only the DFT relaxation tells the two apart. There Pm is trivalent, with its 4f electrons held in the core, so their levels are left out of the gap.", "check_against_measurements": "This method missed its check: for six elements, differences between mean shifts were 0.32 V off, where 0.25 was allowed and predicting no change gives 0.44. That supports a large change's direction, and not its size. The other quantities are unchecked. No measured shift was compared for Pm.", "limits": "There is no silicon channel, gate metal or fixed charge, and the layer was put at the interface by hand. The potentials have no explicit long-range electrostatics. PET-MAD's energies favour large dipoles more than r²SCAN's do, so it probably exaggerates differences between layers. The slab's free faces can set its gap. The melt's height is fixed by an assumed volume for each oxide, which the added thickness mostly repeats.", "note": "This is one small glass. Its step scatters from glass to glass by 0.6 to 1.2 V, depending on the layer, so only the mean of many is a prediction. A state's shares are as our DFT code divides it among the atoms, and another division would give other shares.", "caution": "Some of these results are doubtful; see the notes after them.", "zero_of_the_shifts": "The blank only adds HfO₂ to HfO₂, which should shift nothing, yet its vacuum step lies 0.26 ± 0.05 V from that of the stack with no layer, for an unknown cause. So the zero of these shifts is unsure by about that much, and those from the blank were mostly more negative than the measured ones.", "threshold_shift_of_all_cells_V": {"mean": -0.675, "standard_error": 0.064, "cells": 128, "mean_from_the_stack_with_no_layer": -0.411}, "r2SCAN": {"vacuum_step_hafnia_less_silica_eV": -1.251, "slab_gap_eV": 4.261, "highest_filled_state_shares": {"O": 0.95, "Si": 0.01, "Hf": 0.02, "La": 0.02, "Pm": 0.01}, "lowest_empty_state_shares": {"O": 0.4, "Si": 0.0, "Hf": 0.6, "La": 0.0, "Pm": 0.0}, "threshold_shift_V": -0.451, "largest_force_left_eV_per_angstrom": 0.113, "dopants": {"La": {"effective_coordination_number": 5.16, "oxygen_bond_angstrom": 2.444, "share_of_its_oxygens_on_Si": 0.39, "share_of_its_oxygens_on_Hf": 0.5}, "Pm": {"effective_coordination_number": 5.61, "oxygen_bond_angstrom": 2.377, "share_of_its_oxygens_on_Si": 0.33, "share_of_its_oxygens_on_Hf": 0.57}}, "Si_O_Si_bridges": 43, "oxygens_on_one_Si": 10, "O_O_bonds": 0}, "structure_from_the_learned_potentials": {"cell_angstrom": [10.5, 10.5, 29.0], "elements": "O O O O O Si Si Si Si O Si Si O O O O O O O O Si Si O O Si Si O O O O Si O O Si Si O O Si O O Si Si Si Si O Si O O O O O O Si Si O O O Si O O O O O Si O O O O O Si O O Hf O Hf Hf Hf Hf O O O O O O O O O O O Hf O O O O O O O O O O O O O O Hf Hf Hf O O O O O Hf Hf Hf O O O O O Hf Hf Hf Hf Hf Hf O Hf O Hf Hf O O O O O Hf Hf O O Hf O O O La O O O O O La O Pm Pm La O O La O O Pm Pm O O", "tags": "01101001111001001110010101100011110000111111101110000111000000000011100122111121112121122122212112121221121221212121121212212222112211112122211211111111111111111111", "positions_angstrom": [[1.5, 6.109, 8.368], [1.02, 9.065, 8.917], [9.008, 8.86, 9.508], [9.453, 1.032, 5.042], [7.791, 6.419, 12.362], [4.208, 8.184, 6.047], [9.647, 2.476, 5.836], [10.202, 2.082, 13.5], [8.4, 7.61, 13.295], [5.374, 0.561, 10.908], [8.111, 4.361, 9.263], [3.072, 6.487, 8.235], [7.533, 4.379, 7.738], [10.425, 6.942, 10.031], [8.498, 3.562, 5.423], [2.8, 2.696, 7.361], [2.037, 1.081, 9.586], [1.431, 4.783, 10.776], [3.196, 7.672, 12.301], [9.347, 2.106, 7.4], [7.524, 4.675, 6.152], [0.573, 5.489, 9.651], [7.769, 8.031, 7.48], [5.197, 0.446, 13.61], [6.704, 9.218, 7.51], [10.276, 7.994, 8.795], [5.613, 7.44, 11.242], [3.265, 4.152, 5.276], [8.193, 6.123, 5.767], [9.105, 8.671, 5.24], [0.813, 0.001, 9.666], [6.745, 2.199, 12.27], [9.91, 0.771, 9.305], [8.054, 1.97, 11.284], [9.963, 10.041, 5.553], [0.976, 9.902, 5.034], [5.645, 8.907, 6.325], [2.952, 1.328, 8.225], [8.053, 0.386, 10.933], [0.26, 10.011, 11.161], [6.482, 6.034, 11.464], [4.007, 7.705, 10.909], [9.102, 9.66, 10.936], [5.252, 1.387, 12.293], [9.721, 4.654, 9.203], [2.338, 2.895, 5.804], [9.412, 2.331, 12.06], [3.619, 6.626, 9.762], [5.505, 5.056, 12.29], [3.351, 7.867, 7.4], [0.69, 3.065, 5.672], [9.98, 10.101, 7.175], [4.397, 5.188, 5.915], [4.895, 10.198, 9.657], [5.969, 9.227, 8.95], [4.054, 2.438, 12.38], [5.934, 4.643, 5.712], [2.359, 10.478, 5.649], [3.961, 5.355, 7.483], [3.424, 9.337, 5.227], [2.252, 0.192, 7.281], [2.692, 1.472, 5.054], [4.458, 0.77, 8.489], [8.807, 7.499, 6.373], [10.143, 7.243, 7.237], [4.354, 6.725, 5.3], [3.772, 9.196, 10.258], [7.89, 2.886, 9.953], [7.176, 5.407, 10.108], [9.003, 0.622, 7.957], [7.481, 0.161, 7.527], [9.875, 7.278, 13.884], [4.0, 5.026, 23.538], [5.15, 3.275, 23.962], [7.785, 8.512, 19.843], [5.87, 3.166, 18.171], [0.688, 3.389, 18.43], [0.29, 0.028, 18.45], [10.399, 3.284, 23.966], [6.778, 6.742, 20.366], [1.559, 10.446, 20.264], [9.782, 6.641, 16.815], [2.707, 3.282, 23.913], [9.752, 1.954, 18.946], [5.47, 5.026, 22.148], [5.015, 9.858, 16.26], [8.914, 2.252, 14.549], [5.469, 8.528, 22.146], [10.396, 10.284, 23.961], [3.551, 5.262, 15.991], [7.954, 10.282, 23.912], [7.996, 8.532, 21.954], [5.47, 1.529, 22.144], [4.05, 3.693, 14.939], [2.705, 10.279, 23.909], [1.135, 8.621, 18.321], [9.998, 4.783, 19.253], [2.749, 1.534, 21.954], [10.079, 3.374, 16.718], [2.747, 8.533, 21.949], [7.133, 1.231, 18.161], [5.147, 10.278, 23.959], [5.144, 6.776, 23.961], [7.227, 3.229, 20.122], [2.652, 8.579, 19.789], [1.335, 10.284, 22.436], [5.553, 10.281, 18.08], [7.998, 5.03, 21.957], [10.395, 6.781, 23.962], [3.91, 7.374, 18.985], [7.953, 6.785, 23.912], [6.878, 8.697, 18.095], [6.588, 3.278, 22.437], [8.13, 1.308, 19.91], [1.338, 3.285, 22.438], [1.771, 3.202, 20.176], [9.13, 7.088, 19.448], [7.999, 1.534, 21.956], [6.718, 10.295, 20.324], [7.957, 3.282, 23.913], [8.701, 1.982, 16.509], [3.997, 8.527, 23.535], [9.248, 8.531, 23.54], [8.091, 5.199, 19.816], [6.584, 6.778, 22.437], [9.251, 5.031, 23.541], [2.703, 6.783, 23.905], [4.003, 1.528, 23.537], [1.56, 6.824, 20.279], [3.122, 1.567, 19.688], [6.586, 10.28, 22.436], [0.219, 8.533, 22.15], [4.509, 1.586, 17.72], [6.794, 2.83, 16.312], [4.465, 4.491, 17.645], [7.096, 4.937, 18.156], [9.251, 1.533, 23.541], [0.34, 6.639, 18.45], [0.221, 1.537, 22.15], [2.748, 5.028, 21.952], [1.333, 6.782, 22.433], [4.014, 10.168, 19.428], [4.535, 2.987, 19.861], [0.219, 5.032, 22.148], [6.477, 3.858, 14.188], [7.969, 5.241, 15.012], [0.752, 3.324, 13.647], [1.761, 1.542, 18.079], [8.772, 8.845, 12.266], [1.736, 5.131, 17.741], [3.646, 1.093, 15.409], [7.287, 8.073, 14.372], [10.319, 5.175, 15.023], [4.855, 8.512, 14.148], [2.775, 4.369, 12.62], [2.817, 9.597, 14.605], [0.417, 0.661, 13.69], [7.315, 6.807, 16.508], [9.735, 0.298, 16.795], [4.994, 6.491, 15.503], [3.556, 5.244, 19.716], [1.078, 8.992, 13.367], [2.131, 5.73, 14.655], [9.231, 10.015, 19.657]]}, "structure_after_r2SCAN": {"cell_angstrom": [10.5, 10.5, 29.0], "elements": "O O O O O Si Si Si Si O Si Si O O O O O O O O Si Si O O Si Si O O O O Si O O Si Si O O Si O O Si Si Si Si O Si O O O O O O Si Si O O O Si O O O O O Si O O O O O Si O O Hf O Hf Hf Hf Hf O O O O O O O O O O O Hf O O O O O O O O O O O O O O Hf Hf Hf O O O O O Hf Hf Hf O O O O O Hf Hf Hf Hf Hf Hf O Hf O Hf Hf O O O O O Hf Hf O O Hf O O O La O O O O O La O Pm Pm La O O La O O Pm Pm O O", "tags": "01101001111001001110010101100011110000111111101110000111000000000011100122111121112121122122212112121221121221212121121212212222112211112122211211111111111111111111", "positions_angstrom": [[1.5, 6.109, 8.368], [1.063, 9.039, 8.894], [9.048, 8.843, 9.452], [9.453, 1.032, 5.042], [7.807, 6.329, 12.348], [4.208, 8.184, 6.047], [9.647, 2.476, 5.836], [10.421, 2.038, 13.349], [8.511, 7.547, 13.202], [5.474, 0.639, 10.83], [8.138, 4.364, 9.25], [3.072, 6.487, 8.235], [7.533, 4.379, 7.738], [10.458, 6.932, 10.044], [8.498, 3.562, 5.423], [2.8, 2.696, 7.361], [2.052, 1.065, 9.59], [1.506, 4.78, 10.76], [3.248, 7.709, 12.307], [9.347, 2.106, 7.4], [7.524, 4.675, 6.152], [0.603, 5.475, 9.668], [7.769, 8.031, 7.48], [5.465, 0.217, 13.507], [6.704, 9.218, 7.51], [10.32, 7.966, 8.788], [5.65, 7.449, 11.24], [3.265, 4.152, 5.276], [8.193, 6.123, 5.767], [9.105, 8.671, 5.24], [0.836, -0.028, 9.648], [6.904, 2.164, 12.285], [9.95, 0.762, 9.284], [8.18, 1.948, 11.242], [9.963, 10.041, 5.553], [0.976, 9.902, 5.034], [5.645, 8.907, 6.325], [2.952, 1.328, 8.225], [8.115, 0.372, 10.879], [0.291, 9.937, 11.132], [6.502, 6.027, 11.412], [4.047, 7.733, 10.908], [9.133, 9.618, 10.889], [5.45, 1.29, 12.306], [9.742, 4.662, 9.199], [2.338, 2.895, 5.804], [9.593, 2.28, 11.926], [3.633, 6.666, 9.758], [5.497, 5.023, 12.176], [3.351, 7.867, 7.4], [0.69, 3.065, 5.672], [9.98, 10.101, 7.175], [4.397, 5.188, 5.915], [4.931, 10.22, 9.651], [5.973, 9.215, 8.947], [4.229, 2.282, 12.61], [5.934, 4.643, 5.712], [2.359, 10.478, 5.649], [3.961, 5.355, 7.483], [3.424, 9.337, 5.227], [2.252, 0.192, 7.281], [2.692, 1.472, 5.054], [4.458, 0.77, 8.489], [8.807, 7.499, 6.373], [10.143, 7.243, 7.237], [4.354, 6.725, 5.3], [3.817, 9.239, 10.295], [7.928, 2.895, 9.948], [7.19, 5.43, 10.052], [9.003, 0.622, 7.957], [7.481, 0.161, 7.527], [10.043, 7.25, 13.674], [4.395, 5.013, 23.315], [5.545, 3.262, 23.74], [8.14, 8.512, 19.624], [6.191, 3.197, 18.022], [1.007, 3.37, 18.192], [0.646, 0.009, 18.235], [10.795, 3.272, 23.744], [7.175, 6.737, 20.148], [1.918, 10.446, 20.036], [10.191, 6.592, 16.561], [3.103, 3.27, 23.691], [10.089, 1.97, 18.722], [5.866, 5.014, 21.926], [5.222, 9.8, 16.118], [9.153, 2.166, 14.408], [5.864, 8.515, 21.924], [10.792, 10.271, 23.739], [3.758, 5.26, 15.918], [8.35, 10.27, 23.689], [8.392, 8.519, 21.732], [5.866, 1.517, 21.921], [4.266, 3.683, 14.906], [3.1, 10.267, 23.686], [1.504, 8.607, 18.091], [10.378, 4.792, 19.049], [3.144, 1.522, 21.731], [10.404, 3.403, 16.482], [3.142, 8.521, 21.727], [7.472, 1.216, 17.956], [5.542, 10.266, 23.736], [5.54, 6.764, 23.739], [7.571, 3.22, 19.925], [3.025, 8.537, 19.571], [1.73, 10.272, 22.213], [5.874, 10.28, 17.876], [8.393, 5.018, 21.734], [10.791, 6.768, 23.74], [4.265, 7.294, 18.838], [8.348, 6.772, 23.69], [7.21, 8.715, 17.893], [6.984, 3.266, 22.214], [8.479, 1.295, 19.69], [1.734, 3.272, 22.216], [2.122, 3.196, 19.93], [9.447, 7.092, 19.11], [8.395, 1.521, 21.733], [7.079, 10.287, 20.112], [8.352, 3.269, 23.691], [8.997, 1.988, 16.355], [4.393, 8.515, 23.312], [9.643, 8.519, 23.317], [8.469, 5.198, 19.605], [6.98, 6.766, 22.215], [9.646, 5.018, 23.318], [3.099, 6.771, 23.682], [4.398, 1.516, 23.315], [1.897, 6.801, 20.061], [3.48, 1.556, 19.449], [6.981, 10.267, 22.214], [0.615, 8.521, 21.927], [4.822, 1.588, 17.584], [7.069, 2.824, 16.148], [4.841, 4.553, 17.519], [7.512, 4.89, 17.946], [9.647, 1.521, 23.318], [0.693, 6.64, 18.209], [0.616, 1.524, 21.928], [3.144, 5.016, 21.729], [1.729, 6.77, 22.211], [4.364, 10.135, 19.236], [4.846, 3.022, 19.692], [0.614, 5.02, 21.925], [6.644, 3.92, 14.107], [8.245, 5.226, 14.871], [0.927, 3.311, 13.515], [2.098, 1.53, 17.822], [8.71, 8.784, 12.162], [2.141, 5.116, 17.575], [3.838, 1.061, 15.217], [7.451, 8.028, 14.328], [10.537, 5.162, 14.807], [5.005, 8.47, 14.138], [2.966, 4.332, 12.573], [2.98, 9.555, 14.525], [0.681, 0.64, 13.52], [7.613, 6.801, 16.39], [10.038, 0.295, 16.628], [5.204, 6.481, 15.374], [3.758, 5.17, 19.488], [1.266, 8.978, 13.265], [2.339, 5.661, 14.533], [9.591, 10.013, 19.448]]}, "notes_on_the_results": {"known_limit": "Where our DFT code holds a lanthanide's 4f shell in the core, it uses pslibrary's PAW files with an added f projector. That projector was set by agreement with VASP, so a repeat in VASP isn't wholly independent. "}, "run_times": ["melt and quench of 2 cells with the learned potential PET-MAD, 64 runs (164 atoms): 2,078 to 4,706 s each on 4 vCPUs (AMD EPYC, Intel Xeon).", "r²SCAN relaxation in our DFT code, 128 runs (164 atoms): 149 to 1,070 s each on 16 vCPUs (AMD EPYC, Intel Xeon).", "HSE06 single point in our DFT code, 4 runs (164 atoms): 526 to 915 s each on 16 vCPUs (AMD EPYC, Intel Xeon)."]}